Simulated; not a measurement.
{"formula": "BaMg2Pb2", "space_group": "P4/nmm", "property": "orbital make-up of the electronic states", "method": {"name": "r²SCAN, with Löwdin's projections of the states", "program": "our DFT code", "known_error": "In our tests on 61 crystals, our DFT code and VASP agreed within 0.05 eV on a centre and 1 point on a share nine times in ten, but another choice of orbitals often changes a share by 10 to 60% of itself, and typically moves a centre by 0.1 eV, or by 0.3 for an early metal's d and 0.7 for a metal's p."}, "notes": ["Our DFT code projects the states on free atoms' orbitals, made orthogonal by Löwdin's method, and our own script averages over energy, so counts and shares are approximate.", "A shell's centre is the mean energy of the middle 80% of its filled states, over all its element's atoms, and its marks are the means around their 10% and 90% points. Its count includes its share of the bonds, so a formally empty shell has one too.", "Energies are from the Fermi level, and states are counted down to −17 eV. A shell may have gaps between its marks, so its centre is a mean and needn't be a level. Weight in a distant band can pull a mark far out, and the centre too.", "Densities of states are of both spins, and are converged to about 5%, except beside narrow peaks and in dips. Those at the Fermi level are averaged over about 0.1 eV, so beside a steep edge they take in its tail.", "The rest of the states lies in shells that aren't named, such as most elements' outer s, or in no orbital, as between the atoms. Most metals' empty p shells aren't projected on, so their neighbours' counts and shares take in part of that weight.", "The empty d shell of Ba is projected on for the shares, and not for the counts.", "The d shell of Ba is wide enough to take in part of the neighbours' states, so its weight at the Fermi level can be too high.", "These states are calculated without spin–orbit coupling, which would split Ba 5p and Pb 6p."], "structure": {"origin_choice": 2, "cell": {"a": 4.985, "c": 12.297}, "sites": [["Ba", "2c", 0.25, 0.25, 0.25], ["Mg", "2a", 0.75, 0.25, 0], ["Mg", "2c", 0.25, 0.25, 0.6351], ["Pb", "2b", 0.75, 0.25, 0.5], ["Pb", "2c", 0.25, 0.25, 0.8661]], "relaxed_in": "r²SCAN", "starting_structure": "a measured one from the Crystallography Open Database"}, "values": {"filled_shells": {"Ba 5p": {"electrons_per_atom": 6.0, "centre_eV": -14.18, "lower_mark_eV": -14.2, "upper_mark_eV": -14.1}, "Pb 6s": {"electrons_per_atom": 1.8, "centre_eV": -8.66, "lower_mark_eV": -9.7, "upper_mark_eV": -5.3}, "Pb 6p": {"electrons_per_atom": 3.9, "centre_eV": -1.92, "lower_mark_eV": -4.1, "upper_mark_eV": -0.6}}, "states_at_the_fermi_level_per_eV_per_atom": 0.24, "mean_states_per_eV_per_atom_in_ranges_from_the_fermi_level": {"−1.5 to 0 eV": 0.55, "−0.3 to 0 eV": 0.2, "0 to 0.3 eV": 0.18, "0 to 1.5 eV": 0.29}, "shares_at_the_fermi_level_percent": {"Pb 6p": 73, "Ba 5d": 14, "Pb 6s": 6, "the rest": 7}, "states_at_the_fermi_level_per_eV_per_atom_of_its_element": {"Ba 5d": 0.17, "Pb 6s": 0.034, "Pb 6p": 0.44}}, "ground_state": {"method": "r²SCAN", "program": "our DFT code", "energy_above_hull_meV_per_atom": 0, "magnetic_order": "none"}, "notes_on_the_results": {"notes": ["Within 1.5 eV of the Fermi level the density of states, per eV and atom and averaged over about 0.1 eV, is highest (0.89) at −1.40 eV. It stays above half of that from −1.83 to −0.43 eV, which reaches beyond those 1.5 eV. Within 1.5 eV of the Fermi level it is lowest (0.11) at +0.50 eV."]}, "run_times": {"this_property": ["Our DFT code, r²SCAN single point with density of states, 2 runs (10 atoms, 147 k-points, 1,014-point k-mesh for the density of states): 15 to 16 s each on 16 vCPUs (AMD EPYC).", "Of these, the runs added for the analysis of the shells (methods run: r²SCAN) used 4.0 vCPU-minutes.", "Of these, the runs added for the analysis of the Fermi level (methods run: r²SCAN) used 4.3 vCPU-minutes.", "A calculation may also rest on runs that weren't added for it."]}}